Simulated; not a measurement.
{"formula": "Li2Mn3SnO8", "space_group": "Cmc2_1", "property": "a calculation that gave no result", "of": {"calculation": "magnetocrystalline anisotropy", "settings": {"functional": "r2SCAN", "self-consistent": false}}, "method": {"name": "magnetocrystalline anisotropy, for the crystal as relaxed in r²SCAN+U (U = 1.7 eV on Mn)", "program": "dft"}, "notes": ["The remaining notes are on the crystal's structure and ground state.", "In our tests on oxides, the gap in r²SCAN with a U missed measured ones by 0.5 eV on average, and was about as often too wide as too narrow.", "r²SCAN+U can choose the wrong magnetic order, or give one to a crystal that really has none."], "caution": "The crystal's structure or ground state is in some doubt; see the notes after the results.", "structure": {"cell": {"a": 5.736, "b": 10.485, "c": 9.636}, "sites": [["Li", "4a", 0, 0.0118, 0], ["Li", "4a", 0, 0.3473, 0.0944], ["Mn", "4a", 0, 0.1718, 0.7771], ["Mn", "8b", 0.2469, 0.4179, 0.7766], ["Sn", "4a", 0, 0.3156, 0.5012], ["O", "4a", 0, 0.0072, 0.6875], ["O", "4a", 0, 0.1454, 0.3924], ["O", "4a", 0, 0.332, 0.8761], ["O", "4a", 0, 0.4718, 0.6501], ["O", "8b", 0.2222, 0.2403, 0.6529], ["O", "8b", 0.2361, 0.0993, 0.8958]], "relaxed_in": "r²SCAN+U (U = 1.7 eV on Mn)", "starting_structure": "a calculated one from the Alexandria database"}, "ground_state": {"method": "r²SCAN+U", "program": "dft", "energy_above_hull_meV_per_atom": 11, "magnetic_order": "ferrimagnetic", "kind_of_order_is_decided_in_this_method": false}, "notes_on_the_results": {"notes": ["The anisotropy is not settled, since the spins' response to spin–orbit coupling comes out unstable. An unstable response may be the method's fault, or the calculated collinear order may be no minimum.", "The remaining notes are on the crystal's structure and ground state.", "Learned potentials relaxed some other structures of this formula and put them higher, and DFT didn't calculate them, so one may still be lower.", "The magnetic order is undecided, since the lowest states are too close to rank with confidence."]}, "run_times": {"this_calculation": ["r²SCAN single point with force-theorem magnetic anisotropy, stopped by an error, 3 runs (28 atoms, 32 k-points, spin-polarised): 71 s to 3.1 min each on 16 vCPUs (Intel Xeon), summing to 6.9 min."]}}